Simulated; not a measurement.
{"series": "A molecule breaks one of a surface atom's bonds (the etchant: F₂; the proton's relay: none; the surface: Si(100)-(2×1), with one H on each dimer atom; the site: 1; the atom's end groups: H; the atom's bonds to the solid: 3; the strain, in %: -2; the kind of bond: one to the solid)", "what_changes": "the bond", "about": "These values are gathered from the members' own records, and the series may have further members that aren't given here. A pair of members is compared in the methods that have both. The methods disagree on it if two put it in opposite orders, each by more than any stated margin, and it's otherwise too close to tell if one is within that margin. Signs are counted likewise. A percentage is null where the mean size is within the margin. Agreement between methods doesn't show that they're right.", "quantities": [{"quantity": "the reaction energy, in eV", "methods_and_checks": [{"for": ["to *Si (a back bond)"], "about": "Plane-wave PAW DFT on slabs in VASP 6.6.1, with no zero-point terms. A learned potential proposed the structures, r²SCAN+rVV10 converged them, and any other method is a single point on those. Where 17 saddles from the same search were set against experiments, mostly for small molecules on silicon and metals, r²SCAN+rVV10's energy from the gas was off by 0.38 eV on average (70% of their mean size), and too low in 16. Against seven measured activation energies of eliminations from silanes, halodisilanes and germanes in the gas, r²SCAN+rVV10 with zero-point terms was off by 0.18 eV on average (8%), and missed our mark on the changes between like reactions (0.28 eV off, or about 100% of their mean size). On those molecules ωB97M-V (7%) and CCSD(T) (5%) met our marks. The highest step of one atom's removal didn't predict the measured activation energies of eight whole etches of Si and SiO₂, and missed our mark. Three of those, all by halogens or their atoms, had a stage for which no path to a stable product was found, and the other five were off by 0.8 eV on average (about 80%). These checks, and any counts of repeated searches, are from calculations in our DFT code, another code. The quickest 26 of 28 steps that were searched afresh in both codes had the same sort of outcome, though in one a search found only a part of the path. Their r²SCAN+rVV10 barriers and other energies differed by a mean 0.018 eV (under 2%), and by at most 0.05 eV but for two reaction energies (0.13 and 0.28 eV), whose searches probably found different products. The other 2 weren't compared. RPBE has no dispersion term, so can put a state that dispersion binds, as it does a large adsorbed molecule, far too high. The methods' agreement is therefore also counted without it."}, {"for": ["to *SiH (a dimer bond)"], "about": "Plane-wave PAW DFT on slabs in VASP 6.6.1, with no zero-point terms. A learned potential proposed the structures, r²SCAN+rVV10 converged them, and any other method is a single point on those. Where 17 saddles from the same search were set against experiments, mostly for small molecules on silicon and metals, r²SCAN+rVV10's energy from the gas was off by 0.38 eV on average (70% of their mean size), and too low in 16. Against seven measured activation energies of eliminations from silanes, halodisilanes and germanes in the gas, r²SCAN+rVV10 with zero-point terms was off by 0.18 eV on average (8%), and missed our mark on the changes between like reactions (0.28 eV off, or about 100% of their mean size). On those molecules ωB97M-V (7%) and CCSD(T) (5%) met our marks. The highest step of one atom's removal didn't predict the measured activation energies of eight whole etches of Si and SiO₂, and missed our mark. Three of those, all by halogens or their atoms, had a stage for which no path to a stable product was found, and the other five were off by 0.8 eV on average (about 80%). These checks, and any counts of repeated searches, are from calculations in our DFT code, another code. The quickest 26 of 28 steps that were searched afresh in both codes had the same sort of outcome, though in one a search found only a part of the path. Their r²SCAN+rVV10 barriers and other energies differed by a mean 0.018 eV (under 2%), and by at most 0.05 eV but for two reaction energies (0.13 and 0.28 eV), whose searches probably found different products. The other 2 weren't compared. RPBE has no dispersion term, so can put a state that dispersion binds, as it does a large adsorbed molecule, far too high. The methods' agreement is therefore also counted without it. A value “on a cluster” is a hybrid's on the slab, corrected to the named method on a cluster that is cut from it, and so isn't independent of that hybrid's."}], "members": [{"member": "to *Si (a back bond)", "note": "Its own record lists a doubt. A search for the etchant's first reaction there has a record of its own.", "r²SCAN+rVV10": -6.8, "HSE06-D3(BJ)": -6.54, "rev-vdW-DF2": -6.46, "RPBE": -5.89}, {"member": "to *SiH (a dimer bond)", "note": "Its own record lists a doubt. A search for the etchant's first reaction there has a record of its own. It's to the lowest product found. The path's own is -7.80 eV in r²SCAN+rVV10.", "r²SCAN+rVV10": -7.87, "HSE06-D3(BJ)": -7.69, "rev-vdW-DF2": -7.47, "RPBE": -6.9}], "agreement": {"margin": 0.03, "all methods but RPBE": {"on_each_member's_sign": {"agree": 2, "disagree": 0}, "on_each_pair's_order": {"agree": 1, "disagree": 0}}, "all methods": {"on_each_member's_sign": {"agree": 2, "disagree": 0}, "on_each_pair's_order": {"agree": 1, "disagree": 0}}, "HSE06-D3(BJ) against r²SCAN+rVV10": {"on_each_member's_sign": {"agree": 2, "disagree": 0}, "on_each_pair's_order": {"agree": 1, "disagree": 0}, "mean_difference": 0.22, "mean_absolute_difference_as_percent_of_the_mean_size": 3.0, "mean_absolute_difference_in_changes_between_members_as_percent_of_their_mean_size": 7.5}, "rev-vdW-DF2 against r²SCAN+rVV10": {"on_each_member's_sign": {"agree": 2, "disagree": 0}, "on_each_pair's_order": {"agree": 1, "disagree": 0}, "mean_difference": 0.37, "mean_absolute_difference_as_percent_of_the_mean_size": 5.0, "mean_absolute_difference_in_changes_between_members_as_percent_of_their_mean_size": 5.6}, "RPBE against r²SCAN+rVV10": {"on_each_member's_sign": {"agree": 2, "disagree": 0}, "on_each_pair's_order": {"agree": 1, "disagree": 0}, "mean_difference": 0.94, "mean_absolute_difference_as_percent_of_the_mean_size": 12.8, "mean_absolute_difference_in_changes_between_members_as_percent_of_their_mean_size": 5.6}}}]}